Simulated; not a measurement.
{"formula": "SrFePtO6", "space_group": "P312", "property": "a calculation that gave no result", "of": {"calculation": "the electrons' response", "settings": {"functional": "hse06"}}, "method": {"name": "the electrons' response in HSE06, for the crystal as relaxed in r²SCAN", "program": "dft"}, "notes": ["The remaining notes are on the crystal's structure and ground state.", "With spin–orbit coupling a gap in r²SCAN is usually too narrow, so it needn't be nearer the real one than the gap without.", "r²SCAN can choose the wrong magnetic order, or give one to a crystal that really has none."], "caution": "The crystal's structure or ground state is in some doubt; see the notes after the results.", "structure": {"cell": {"a": 5.059, "c": 5.377}, "sites": [["Sr", "1a", 0, 0, 0], ["Fe", "1d", "1/3", "2/3", 0.5], ["Pt", "1f", "2/3", "1/3", 0.5], ["O", "6l", 0.0181, 0.3837, 0.6938]], "relaxed_in": "r²SCAN", "starting_structure": "a calculated one from the Alexandria database"}, "ground_state": {"method": "r²SCAN", "program": "dft", "energy_above_hull_meV_per_atom": 51, "magnetic_order": "antiferromagnetic", "kind_of_order_is_decided_in_this_method": false}, "notes_on_the_results": {"notes": ["The electrons, or their response, did not reach self-consistency.", "The remaining notes are on the crystal's structure and ground state.", "The magnetic order is undecided, since the states that were compared may fill their orbitals differently.", "In its magnetic order, a distortion strains the crystal by up to 0.9% and shifts atoms by up to 0.01 Å, which is averaged out in the structure that is given.", "Without a U, the gap in r²SCAN of a compound with moments on an open d shell can be several times too narrow."]}, "run_times": {"this_calculation": ["HSE06 single point (18 atoms, 36 k-points, spin-polarised): 76 s on 16 vCPUs (Intel Xeon).", "HSE06 DFPT permittivity and Born charges with their ground state, stopped by an error, 2 runs (18 atoms, 36 k-points, spin-polarised): 4.9 to 5.8 min each on 32 vCPUs (Intel Xeon).", "Together these used 6.0 vCPU-hours."]}}